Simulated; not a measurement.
{"formula": "Cu2NiSn", "space_group": "Fm-3m", "property": "relaxed structure and ground state", "method": {"name": "vdW-DF2", "program": "VASP 6.6.1", "in_general": "The crystal is relaxed with density functional theory in VASP, a plane-wave PAW code, using vdW-DF2, a nonlocal van der Waals functional, with spin. DFT starts from a learned potential's guess (PET-MAD or PET-OMat) where that lies near the starting structure, and from the starting structure too where the guess goes far. A few collinear magnetic orders are tried wherever a moment survives, and the relaxation keeps the starting symmetry unless such an order lowers it. All this is at 0 K, for perfectly ordered crystals, without zero-point energy, spin–orbit coupling or a Hubbard U. VASP gives the energies, forces and stresses, and our own optimiser moves the atoms and the cell, with the stress corrected for the finite cutoff."}, "structure": {"cell": {"a": 6.302}, "sites": [["Cu", "8c", 0.25, 0.25, 0.25], ["Ni", "4a", 0, 0, 0], ["Sn", "4b", 0.5, 0.5, 0.5]], "relaxed_in": "vdW-DF2", "starting_structure": "a calculated one from the Materials Project", "before_relaxation": {"space_group": "Fm-3m", "cell": {"a": 6.051}, "sites": [["Cu", "8c", 0.25, 0.25, 0.25], ["Ni", "4a", 0, 0, 0], ["Sn", "4b", 0.5, 0.5, 0.5]]}}, "values": {"volume_Å3_per_atom": 15.64, "density_g_per_cm3": 8.08, "formation_energy_eV_per_atom": 0.174, "band_gap_eV": 0.0, "magnetic_order": "none"}, "notes_on_the_results": {"notes": ["Relaxed Cu₂NiSn: space group Fm-3m, 4 atoms in the primitive cell, 15.64 Å³ per atom, 8.08 g/cm³", "Neighbours: Cu has 4 Sn at 2.73 Å, 4 Ni at 2.73 Å and 6 Cu at 3.15 Å. Ni has 8 Cu at 2.73 Å and 6 Sn at 3.15 Å. Sn has 8 Cu at 2.73 Å and 6 Ni at 3.15 Å.", "Formation energy: 0.174 eV per atom, from fcc Cu (space group Fm-3m), ferromagnetic fcc Ni (space group Fm-3m) and grey Sn (space group Fd-3m).", "Magnetism: no moments. No lower state came from starting with parallel or opposed spins.", "Band gap (vdW-DF2): none, so it is a metal. The density of states at the Fermi level, averaged over about 0.1 eV, is 0.51 per eV per atom."]}, "run_times": {"this_calculation": ["The learned potential PET-OMat, first guess at the structure, which DFT may not use (4 atoms): 7 s on 4 vCPUs (Intel Xeon).", "VASP, vdW-DF2 single point, 9 runs (light settings): from 20 s (4 atoms, 5×5×5 k-mesh, spin-polarised) to 1.9 min (8 atoms, 256 k-points, spin-polarised) on 16 vCPUs, summing to 6.0 min.", "The learned potential PET-OMat, finite-difference Hessian to precondition DFT's relaxation, 2 runs (4 atoms): 8 to 10 s each on 4 vCPUs (Intel Xeon).", "VASP, vdW-DF2 relaxation, 2 runs (4 atoms, 3 steps): 60 s (7×7×7 k-mesh) and 2.8 min (12×12×12 k-mesh) on 16 vCPUs (Intel Xeon).", "VASP, vdW-DF2 single point with band energies (4 atoms, 9×9×9 k-mesh, bands at 72 k-points): 51 s on 16 vCPUs (AMD EPYC).", "Together these used 2.9 vCPU-hours."]}}